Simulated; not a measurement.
{"material": "amorphous Zr₄₈Ta₂₉Al₁₈Si₅ oxide", "nominal_atomic_percent": {"Al": 5.89, "O": 67.27, "Si": 1.64, "Ta": 9.49, "Zr": 15.71}, "how_its_cells_were_made": "The learned potential PET-MAD-S 1.6 cooled 6 melts of about 102 atoms (starting temperature 4100 to 4500 K) at 90 to 99 K/ps, with its pressure corrected to DFT's, to 45% of their starting temperature, and then to 300 K in a few ps. VASP, in r²SCAN+rVV10 without spin, then relaxed each glass's atoms and volume at 0 K. Springs kept the hot anions from pairing. So fast a quench leaves more disorder than a real glass has, and the composition may really crystallise or unmix.", "cell": "Number 6 of 6. One cell's values scatter about the glass's.", "atoms_in_the_cell": {"Al": 6, "O": 70, "Si": 2, "Ta": 10, "Zr": 16}, "structure": {"method": "A learned potential's quench, last relaxed in r²SCAN+rVV10 by our DFT code.", "cubic_cell_side_angstrom": 10.901, "positions_angstrom": {"Al": [[6.69, 4.61, 7.21], [9.72, 5.15, 8.39], [9.79, 2.47, 2.41], [10.68, 4.64, 10.84], [9.71, 0.88, 6.83], [8.62, 5.33, 1.96]], "O": [[1.63, 9.84, 8.78], [0.55, 7.87, 10.36], [4.85, 0.94, 6.33], [7.82, 6.64, 0.97], [10.74, 4.35, 5.1], [4.8, 4.83, 6.97], [6.15, 2.21, 0.3], [9.87, 10.01, 7.31], [7.03, 8.11, 4.51], [8.63, 0.37, 5.39], [8.54, 4.66, 7.22], [7.74, 4.21, 0.88], [1.81, 4.25, 3.34], [4.3, 0.1, 0.09], [1.66, 10.89, 4.48], [8.16, 1.77, 1.97], [10.83, 3.84, 9.12], [2.47, 1.36, 7.62], [4.41, 10.31, 2.93], [10.33, 0.75, 1.49], [1.67, 10.58, 0.44], [1.48, 4.76, 0.45], [10.35, 5.87, 1.48], [10.23, 9.1, 4.63], [1.56, 9.18, 2.55], [6.42, 10.36, 1.42], [0.17, 1.93, 6.16], [9.59, 6.47, 5.56], [0.21, 1.97, 3.47], [9.44, 5.64, 10.03], [5.89, 7.36, 10.06], [8.07, 9.99, 3.25], [1.04, 6.84, 4.0], [0.94, 8.18, 6.4], [6.85, 5.3, 5.46], [6.27, 2.84, 7.0], [5.75, 5.29, 2.17], [4.5, 6.15, 4.63], [8.05, 6.01, 3.47], [5.07, 7.44, 6.87], [9.79, 8.87, 1.41], [4.63, 1.9, 8.9], [6.59, 4.37, 9.09], [3.52, 9.43, 5.45], [2.29, 6.93, 1.62], [0.08, 6.3, 7.93], [2.78, 3.75, 8.62], [10.35, 3.15, 0.83], [5.54, 1.68, 3.7], [9.5, 10.71, 10.09], [4.47, 9.81, 8.58], [4.22, 5.18, 10.65], [8.11, 1.0, 7.76], [1.62, 3.94, 6.56], [7.34, 9.3, 7.04], [3.66, 2.7, 0.79], [2.67, 6.36, 6.38], [8.15, 2.95, 5.11], [6.64, 10.83, 9.37], [9.31, 4.06, 3.07], [2.93, 1.34, 2.7], [8.42, 2.21, 10.22], [3.52, 8.58, 10.84], [6.07, 10.34, 4.96], [9.21, 8.2, 8.86], [10.57, 1.4, 8.37], [7.74, 9.09, 10.59], [3.01, 2.42, 5.21], [5.53, 7.84, 2.52], [1.61, 1.99, 9.96]], "Si": [[4.24, 6.2, 6.25], [7.64, 2.63, 0.7]], "Ta": [[8.75, 4.87, 4.96], [8.26, 9.97, 8.69], [1.1, 2.64, 7.93], [1.21, 2.99, 4.77], [2.96, 3.89, 10.52], [6.13, 9.48, 3.18], [8.52, 9.35, 5.12], [1.16, 5.78, 2.46], [1.86, 8.63, 0.63], [6.1, 6.31, 3.64]], "Zr": [[1.57, 8.9, 4.68], [8.61, 10.38, 1.21], [2.97, 0.25, 9.43], [9.25, 7.58, 10.86], [1.26, 0.33, 2.44], [4.77, 1.24, 1.67], [5.17, 9.39, 6.75], [4.07, 2.79, 7.14], [0.72, 6.02, 6.05], [5.51, 9.31, 10.43], [6.2, 5.58, 10.82], [6.81, 1.55, 5.32], [0.27, 8.53, 8.23], [6.66, 2.03, 8.96], [10.51, 1.55, 10.39], [3.78, 0.51, 4.59]]}}, "density": {"method": "The volume that VASP's r²SCAN+rVV10 gave after the learned potential's quench.", "known_error": "It was 4% from the measured density (root mean square) in 45 oxide glasses and dense films.", "g_per_cm3": 5.91}, "thermal_conductivity": {"method": "Calculated by the harmonic theory of Allen and Feldman, in r²SCAN+rVV10 without spin, by our plane-wave PAW DFT code. That relaxed the cell's atoms again at its volume, to 0.003 eV/Å, and found its force constants by perturbation theory, at 500 eV and Γ. They were interpolated to 4×4×4 wavevectors, with the long-ranged forces of the Born charges. A mode's diffusivity sums its couplings to the others by the heat flux, and we gave that sum's delta function a Gaussian's standard deviation of 1.2 meV, which is four spacings of the lower half of the modes. The modes have Bose–Einstein statistics, and the structure is frozen at every temperature. Anharmonicity, the long free paths of sound waves, any electrons' heat and a film's interfaces are left out.", "known_error": "It usually reads low, and it failed its check on films. For about 55 bulk oxide glasses at room temperature, it gave a median 0.8 of the measured value, and 0.65 to 1.1 for eight in ten. About a quarter of those were measured as diffusivities, which we multiplied by our own heat capacities. For 19 oxide and nitride films the median was 0.8 too, but that range was 0.5 to 1.6, and it predicted the changes between one laboratory's films no better than assuming none. In–Zn and In–Ga–Zn oxides read 0.45 to 0.75, and no oxide of Hf or Zr could be checked. Other temperatures are nearly unchecked, and the cold values can be much lower still, as Si₃N₄'s was at 100 K.", "at_300_k_w_per_m_k": 0.875, "along_x_y_and_z_at_300_k_w_per_m_k": [0.89, 0.805, 0.93], "by_temperature_w_per_m_k": {"100 K": 0.409, "150 K": 0.583, "200 K": 0.712, "250 K": 0.807, "300 K": 0.875, "400 K": 0.962, "500 K": 1.01, "600 K": 1.04}}, "dielectric_response": {"method": "Perturbation theory in r²SCAN+rVV10 by our DFT code, on a shifted 2×2×2 mesh, with the ions' part from the harmonic modes at Γ. One soft mode can dominate that part in a cell.", "known_error": "These weren't themselves checked against measurements. In 356 oxide cells both constants were a median 2% above those of a method in VASP, whose static constant erred by about 25% against measured oxides. That one was 1.6 to 1.8 times too high for five of nine films with much La or Zr, and only 0.4 to 0.6 of the four highest measured constants, those of Nb₂O₅, SrTa₂O₆, LaLuO₃ and a bismuth borate.", "electronic_dielectric_constant": 4.21, "static_dielectric_constant": 17.4, "mean_born_charges_e": {"Al": 3.07, "O": -2.35, "Si": 3.68, "Ta": 5.59, "Zr": 5.16}}, "run_times": ["r²SCAN+rVV10 relaxation, perturbation theory with a field and Allen–Feldman sums in our DFT code (104 atoms): 504 s on 16 vCPUs (AMD EPYC)."]}